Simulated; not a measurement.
{"material": "amorphous SiO₂/largely crystalline HfO₂ with an oxide layer of 50% Ba and 50% Te", "family": "dipole layers between amorphous silica and largely crystalline hafnia", "design": {"dopant": "Te", "codopant": "Ba", "share": 50}, "added_cations_1e14_per_cm2": {"Ba": 3.63, "Te": 3.63}, "method": "Learned potentials made this structure. NEP89 quenched the two films, and PET-MAD relaxed them, and then, with every mass set to 25 u, melted the middle of the stack at 5000 K, held it at 3200 K for 4.5 ps, cooled it to 1400 K in 9 ps and then to 100 K, and relaxed it. r²SCAN at 500 eV (PAW, Γ point, dipole correction) then relaxed it for up to 12 steps, towards 0.12 eV/Å. Atoms tagged 0 stayed where the potentials put them, and those tagged 2 moved as one body. The undoped stacks' and crystalline oxides' values were calculated beforehand in the DFT code, with the same PAW files. A threshold shift is the vacuum step of a blank, which is the same stack with a layer of HfO₂, less this stack's.", "check_against_measurements": "This method missed its check: for six elements, differences between mean shifts were 0.32 V off, where 0.25 was allowed and predicting no change gives 0.44. That supports a large change's direction, and not its size. The other quantities are unchecked. No measured shift was compared for Ba. No measured shift was compared for Te.", "limits": "There is no silicon channel, gate metal or fixed charge, and the layer was put at the interface by hand. The potentials have no explicit long-range electrostatics. PET-MAD's energies favour large dipoles more than r²SCAN's do, so it probably exaggerates differences between layers. The slab's free faces can set its gap. The melt's height is fixed by an assumed volume for each oxide, which the added thickness mostly repeats.", "note": "This is one small glass. Its step scatters from glass to glass by 0.6 to 1.2 V, depending on the layer, so only the mean of many is a prediction. A state's shares are as the DFT code divides it among the atoms, and another division would give other shares.", "zero_of_the_shifts": "The blank only adds HfO₂ to HfO₂, which should shift nothing, yet its vacuum step lies 0.26 ± 0.05 V from that of the stack with no layer, for an unknown cause. So the zero of these shifts is unsure by about that much, and those from the blank were mostly more negative than the measured ones.", "threshold_shift_of_all_cells_V": {"mean": -1.042, "standard_error": 0.08, "cells": 127, "mean_from_the_stack_with_no_layer": -0.766}, "r2SCAN": {"vacuum_step_hafnia_less_silica_eV": -1.107, "slab_gap_eV": 3.603, "highest_filled_state_shares": {"Si": 0.0, "O": 0.75, "Hf": 0.02, "Te": 0.22, "Ba": 0.01}, "lowest_empty_state_shares": {"Si": 0.02, "O": 0.5, "Hf": 0.04, "Te": 0.42, "Ba": 0.01}, "threshold_shift_V": -0.285, "largest_force_left_eV_per_angstrom": 0.103, "dopants": {"Ba": {"effective_coordination_number": 5.66, "oxygen_bond_angstrom": 2.724, "share_of_its_oxygens_on_Si": 0.35, "share_of_its_oxygens_on_Hf": 0.47}, "Te": {"effective_coordination_number": 3.18, "oxygen_bond_angstrom": 1.899, "share_of_its_oxygens_on_Si": 0.23, "share_of_its_oxygens_on_Hf": 0.54}}, "Si_O_Si_bridges": 46, "oxygens_on_one_Si": 5, "O_O_bonds": 0}, "structure_from_the_learned_potentials": {"cell_angstrom": [10.5, 10.5, 30.0], "elements": "Si O O O O O O O O O Si Si O Si O O O O O Si O O Si Si Si O O Si O O O O O Si Si Si Si O O O Si O Si O O Si O Si O O O O O O O Si Si O O Si O Si Si O O Si O O O O O Si Hf Hf O Hf Hf O O O Hf O Hf O O O O O O O O O O O Hf Hf O O O O O O O O O O O Hf O O O Hf O Hf Hf O Hf O O Hf O Hf Hf O O Hf O O Hf O O Hf Hf O Hf O O O Hf O Hf O O Hf Te O Ba Te Te O O Ba O O Te O O O Ba O O Ba O O", "tags": "01001000000011111010000110011010001111010101011010101011001001100001111011121212221222222221112211222112122112121211121212221112211121211112122111111111111111111111", "positions_angstrom": [[1.001, 0.464, 6.333], [0.361, 8.926, 10.075], [0.733, 9.462, 5.707], [10.414, 1.648, 5.992], [3.487, 3.008, 12.141], [9.079, 9.995, 8.67], [3.467, 5.588, 7.546], [7.79, 6.24, 5.345], [2.524, 7.428, 5.72], [0.857, 7.606, 7.658], [3.625, 1.691, 6.797], [9.263, 5.832, 5.928], [9.099, 1.498, 12.427], [5.554, 10.079, 11.902], [6.666, 0.801, 12.083], [7.24, 3.462, 12.213], [5.184, 4.53, 10.947], [1.061, 4.887, 7.895], [0.527, 10.201, 12.794], [0.24, 6.236, 8.288], [2.949, 3.075, 7.284], [9.174, 3.035, 8.025], [0.988, 7.881, 6.056], [6.764, 4.744, 11.277], [2.467, 2.68, 13.349], [4.939, 6.402, 5.397], [7.831, 2.153, 5.967], [0.149, 1.06, 12.029], [0.255, 6.367, 9.894], [4.55, 7.909, 7.477], [4.838, 2.146, 9.989], [6.599, 3.22, 8.025], [0.977, 0.293, 7.939], [2.572, 4.368, 8.158], [7.712, 1.979, 11.682], [0.071, 10.291, 9.237], [10.249, 7.608, 10.844], [7.397, 9.247, 10.535], [10.41, 6.859, 5.335], [6.074, 8.535, 12.249], [3.802, 6.824, 6.512], [7.972, 2.162, 10.105], [9.294, 2.764, 6.401], [7.704, 4.696, 9.927], [5.089, 1.95, 6.129], [7.026, 7.663, 11.09], [2.925, 4.025, 9.71], [7.906, 3.385, 9.002], [1.076, 2.255, 12.636], [3.947, 0.714, 8.03], [2.309, 8.328, 13.96], [9.305, 6.053, 7.552], [0.233, 0.947, 10.405], [6.349, 5.993, 7.507], [2.331, 4.0, 14.362], [4.079, 3.39, 10.671], [7.565, 9.588, 9.001], [6.233, 4.165, 5.57], [0.365, 7.63, 12.338], [6.339, 5.727, 5.9], [6.504, 0.295, 8.775], [5.005, 0.684, 9.269], [0.805, 8.71, 13.52], [2.498, 0.951, 5.885], [7.126, 8.416, 7.982], [6.422, 2.822, 6.438], [9.533, 4.225, 5.676], [6.797, 6.179, 12.004], [5.959, 7.205, 9.844], [2.928, 1.544, 14.44], [4.725, 10.141, 10.49], [5.906, 7.376, 8.212], [1.69, 2.591, 20.462], [8.72, 2.861, 20.627], [9.172, 6.575, 19.408], [8.729, 7.006, 24.236], [5.159, 7.943, 20.533], [1.725, 8.26, 22.652], [10.311, 1.71, 20.314], [1.728, 0.286, 22.846], [3.478, 9.673, 23.135], [5.228, 8.261, 22.654], [6.927, 5.392, 19.135], [10.481, 5.856, 24.659], [3.478, 3.05, 24.606], [8.728, 5.534, 22.85], [10.478, 8.296, 24.608], [5.226, 3.01, 22.65], [6.974, 3.048, 24.606], [6.977, 8.299, 24.611], [3.479, 0.61, 24.66], [5.186, 9.345, 19.057], [3.622, 4.197, 20.894], [10.239, 4.654, 17.006], [3.478, 4.421, 23.135], [10.478, 9.671, 23.138], [2.826, 5.294, 17.072], [5.25, 1.435, 18.939], [10.479, 3.048, 24.604], [6.977, 0.609, 24.665], [1.728, 3.011, 22.65], [6.921, 9.366, 21.045], [10.492, 8.994, 20.937], [3.479, 5.859, 24.662], [3.377, 6.906, 20.788], [8.727, 8.261, 22.654], [5.23, 0.285, 22.846], [6.846, 0.023, 19.248], [7.156, 1.597, 20.511], [5.227, 5.535, 22.847], [1.454, 6.572, 19.193], [6.978, 9.671, 23.14], [7.39, 3.386, 16.493], [1.73, 7.006, 24.234], [5.264, 2.811, 20.514], [8.491, 9.379, 18.966], [3.491, 0.253, 19.118], [8.727, 0.284, 22.851], [5.035, 6.489, 18.988], [5.229, 1.756, 24.234], [1.74, 4.017, 19.077], [8.728, 1.757, 24.235], [5.227, 7.006, 24.236], [6.976, 5.86, 24.66], [10.438, 4.246, 20.964], [5.817, 2.15, 17.038], [2.096, 9.236, 18.688], [10.479, 0.609, 24.66], [1.729, 1.758, 24.233], [3.988, 0.809, 16.966], [3.429, 9.468, 20.951], [1.816, 8.237, 20.434], [6.976, 4.422, 23.135], [6.809, 8.187, 15.105], [10.479, 4.422, 23.134], [5.48, 3.916, 18.794], [6.914, 4.169, 21.016], [8.587, 4.013, 19.001], [8.63, 8.152, 20.512], [1.731, 5.536, 22.843], [10.421, 5.088, 19.037], [3.474, 8.3, 24.605], [8.727, 3.01, 22.651], [3.294, 5.464, 19.32], [2.683, 3.576, 16.319], [4.515, 3.464, 16.058], [10.342, 0.422, 18.004], [4.163, 0.147, 15.031], [9.091, 3.717, 15.761], [5.781, 1.123, 15.147], [10.384, 8.755, 14.853], [8.243, 10.301, 14.713], [4.448, 7.357, 16.147], [1.941, 1.442, 18.802], [6.149, 7.804, 16.814], [3.522, 1.627, 20.736], [6.924, 6.885, 20.551], [8.669, 7.335, 10.964], [4.52, 6.926, 13.586], [9.802, 2.004, 15.902], [7.296, 0.77, 17.436], [1.814, 7.652, 16.485], [4.474, 10.345, 13.064], [7.074, 6.171, 17.239]]}, "structure_after_r2SCAN": {"cell_angstrom": [10.5, 10.5, 30.0], "elements": "Si O O O O O O O O O Si Si O Si O O O O O Si O O Si Si Si O O Si O O O O O Si Si Si Si O O O Si O Si O O Si O Si O O O O O O O Si Si O O Si O Si Si O O Si O O O O O Si Hf Hf O Hf Hf O O O Hf O Hf O O O O O O O O O O O Hf Hf O O O O O O O O O O O Hf O O O Hf O Hf Hf O Hf O O Hf O Hf Hf O O Hf O O Hf O O Hf Hf O Hf O O O Hf O Hf O O Hf Te O Ba Te Te O O Ba O O Te O O O Ba O O Ba O O", "tags": "01001000000011111010000110011010001111010101011010101011001001100001111011121212221222222221112211222112122112121211121212221112211121211112122111111111111111111111", "positions_angstrom": [[1.001, 0.464, 6.333], [0.353, 8.901, 10.055], [0.733, 9.462, 5.707], [10.414, 1.648, 5.992], [3.408, 2.952, 12.084], [9.079, 9.995, 8.67], [3.467, 5.588, 7.546], [7.79, 6.24, 5.345], [2.524, 7.428, 5.72], [0.857, 7.606, 7.658], [3.625, 1.691, 6.797], [9.263, 5.832, 5.928], [8.973, 1.393, 12.383], [5.471, 10.023, 11.836], [6.517, 0.798, 12.045], [7.196, 3.428, 12.209], [5.157, 4.514, 10.976], [1.061, 4.887, 7.895], [0.428, 10.177, 12.757], [0.24, 6.236, 8.288], [2.949, 3.075, 7.284], [9.174, 3.035, 8.025], [0.988, 7.881, 6.056], [6.748, 4.723, 11.278], [2.334, 2.589, 13.23], [4.939, 6.402, 5.397], [7.831, 2.153, 5.967], [0.032, 1.022, 11.988], [0.275, 6.347, 9.893], [4.55, 7.909, 7.477], [4.839, 2.133, 9.982], [6.599, 3.22, 8.025], [0.977, 0.293, 7.939], [2.572, 4.368, 8.158], [7.615, 1.94, 11.653], [0.069, 10.271, 9.223], [10.188, 7.589, 10.788], [7.386, 9.256, 10.538], [10.41, 6.859, 5.335], [6.075, 8.516, 12.216], [3.802, 6.824, 6.512], [7.924, 2.149, 10.089], [9.294, 2.764, 6.401], [7.689, 4.686, 9.93], [5.089, 1.95, 6.129], [7.004, 7.644, 11.05], [2.924, 4.034, 9.705], [7.906, 3.385, 9.002], [0.93, 2.262, 12.511], [3.947, 0.714, 8.03], [2.132, 8.25, 13.865], [9.305, 6.053, 7.552], [0.176, 0.926, 10.373], [6.349, 5.993, 7.507], [2.157, 3.86, 14.28], [4.061, 3.369, 10.659], [7.565, 9.588, 9.001], [6.233, 4.165, 5.57], [0.135, 7.619, 12.332], [6.339, 5.727, 5.9], [6.504, 0.295, 8.775], [5.004, 0.677, 9.252], [0.638, 8.695, 13.487], [2.498, 0.951, 5.885], [7.126, 8.416, 7.982], [6.422, 2.822, 6.438], [9.533, 4.225, 5.676], [6.806, 6.169, 11.974], [5.905, 7.208, 9.836], [2.728, 1.368, 14.238], [4.686, 10.082, 10.405], [5.906, 7.376, 8.212], [1.284, 2.157, 20.201], [8.365, 2.439, 20.366], [8.742, 6.126, 19.177], [8.359, 6.585, 23.976], [4.8, 7.537, 20.278], [1.356, 7.84, 22.392], [9.924, 1.265, 20.06], [1.359, -0.135, 22.586], [3.108, 9.252, 22.875], [4.858, 7.84, 22.394], [6.634, 5.018, 18.917], [10.111, 5.436, 24.4], [3.108, 2.629, 24.347], [8.358, 5.113, 22.59], [10.108, 7.875, 24.348], [4.857, 2.589, 22.39], [6.604, 2.628, 24.346], [6.608, 7.878, 24.351], [3.11, 0.189, 24.4], [4.834, 8.928, 18.794], [3.312, 3.812, 20.634], [9.93, 4.339, 16.746], [3.109, 4.0, 22.875], [10.108, 9.25, 22.878], [2.595, 4.965, 16.964], [4.912, 1.0, 18.733], [10.109, 2.627, 24.345], [6.607, 0.188, 24.405], [1.359, 2.59, 22.39], [6.565, 8.968, 20.787], [10.119, 8.605, 20.677], [3.109, 5.438, 24.403], [2.993, 6.556, 20.555], [8.358, 7.84, 22.394], [4.86, -0.136, 22.586], [6.495, -0.377, 19.022], [6.793, 1.187, 20.313], [4.857, 5.114, 22.587], [1.028, 6.192, 19.004], [6.608, 9.251, 22.88], [7.114, 3.07, 16.181], [1.36, 6.585, 23.974], [4.926, 2.405, 20.264], [8.111, 8.935, 18.687], [3.132, -0.121, 18.87], [8.357, -0.136, 22.591], [4.691, 6.003, 18.824], [4.859, 1.336, 23.974], [1.373, 3.614, 18.841], [8.358, 1.336, 23.975], [4.858, 6.586, 23.976], [6.607, 5.439, 24.4], [10.07, 3.812, 20.708], [5.583, 1.892, 16.904], [1.78, 8.815, 18.413], [10.109, 0.188, 24.401], [1.36, 1.337, 23.974], [3.625, 0.57, 16.758], [3.059, 9.098, 20.695], [1.445, 7.876, 20.178], [6.607, 4.001, 22.875], [6.656, 7.799, 14.881], [10.109, 4.001, 22.875], [5.323, 3.417, 18.503], [6.567, 3.777, 20.764], [8.259, 3.583, 18.731], [8.265, 7.749, 20.256], [1.361, 5.115, 22.584], [10.052, 4.684, 18.781], [3.104, 7.879, 24.346], [8.358, 2.59, 22.392], [2.886, 5.106, 19.137], [2.446, 3.278, 16.164], [4.26, 3.158, 15.901], [9.977, -0.029, 17.642], [3.875, -0.078, 14.88], [8.808, 3.418, 15.474], [5.528, 0.8, 15.026], [10.228, 8.732, 14.827], [7.926, 10.054, 14.502], [4.235, 7.043, 15.871], [1.533, 1.001, 18.562], [5.93, 7.449, 16.553], [3.145, 1.255, 20.465], [6.566, 6.503, 20.341], [8.61, 7.291, 10.769], [4.348, 6.907, 13.31], [9.508, 1.716, 15.648], [7.054, 0.493, 17.288], [1.609, 7.284, 16.268], [4.303, 10.141, 12.924], [6.759, 5.8, 17.013]]}, "run_times": ["melt and quench of 2 cells with the learned potential PET-MAD, 64 runs (164 atoms): 2,436 to 5,922 s each on 4 vCPUs (AMD EPYC, Intel Xeon).", "r²SCAN relaxation, 127 runs (164 atoms): 134 to 1,048 s each on 16 vCPUs (AMD EPYC, Intel Xeon).", "HSE06 single point, 4 runs (164 atoms): 400 to 877 s each on 16 vCPUs (AMD EPYC, Intel Xeon)."]}